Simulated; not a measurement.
{"formula": "Mn3Cr(PO4)6", "space_group": "R3", "property": "band gap and magnetic moments under pressure", "method": {"name": "r²SCAN+U (U = 1.7 eV on Mn and 1 eV on Cr), from cells of slightly less and more volume with the shape and atoms relaxed, at 0 K", "program": "dft", "known_error": "In our tests of r²SCAN on nine mostly stiff crystals without moments, the gap's dE/d ln V was on average 1.0 eV from the measured one and its dE/dP 7 meV per GPa, though a soft crystal's error per GPa can be many times that, and those tests say nothing of a magnet's slopes."}, "notes": ["The remaining notes are on the crystal's structure and ground state.", "In our tests on oxides, the gap in r²SCAN with a U missed measured ones by 0.5 eV on average, and was about as often too wide as too narrow.", "r²SCAN+U can choose the wrong magnetic order, or give one to a crystal that really has none."], "caution": "The crystal's structure or ground state is in some doubt; see the notes after the results.", "structure": {"cell": {"a": 8.092, "c": 21.354}, "sites": [["Mn", "3a", 0, 0, 0], ["Mn", "3a", 0, 0, 0.2152], ["Mn", "3a", 0, 0, 0.5082], ["Cr", "3a", 0, 0, 0.7213], ["P", "9b", 0.0021, 0.2859, 0.6091], ["P", "9b", 0.0004, 0.7215, 0.1116], ["O", "9b", -0.0175, 0.8114, 0.7704], ["O", "9b", 0.0927, 0.2235, 0.265], ["O", "9b", 0.0858, 0.2179, 0.5573], ["O", "9b", -0.0002, 0.8088, 0.0488], ["O", "9b", 0.1473, 0.4819, 0.3381], ["O", "9b", 0.202, 0.7528, 0.8309], ["O", "9b", 0.1984, 0.7521, 0.1234], ["O", "9b", 0.135, 0.4998, 0.6151]], "relaxed_in": "r²SCAN+U (U = 1.7 eV on Mn and 1 eV on Cr)", "starting_structure": "a calculated one from the Materials Project"}, "values": {"gap_slope_with_pressure_meV_per_GPa": 15.6, "gap_slope_with_log_volume_eV": -1.17, "least_direct_gap_slope_with_log_volume_eV": -1.22, "log_moment_slope_with_log_volume": 0.38, "hydrostatic_bulk_modulus_GPa": 74.9}, "ground_state": {"method": "r²SCAN+U", "program": "dft", "energy_above_hull_meV_per_atom": 69, "band_gap_eV": 0.4, "magnetic_order": "ferromagnetic", "kind_of_order_is_decided_in_this_method": false}, "notes_on_the_results": {"notes": ["With 2% less and more volume (steps of 0.02 in ln V), and the shape and atoms relaxed, in the same magnetic order, the pressure changes by +1.56 and −1.44 GPa, which is a bulk modulus of 74.9 GPa. Each 1% of volume changes a by 0.30% and c by 0.40%.", "The r²SCAN+U gap changes by +22 meV when squeezed and by −25 meV when stretched, so dE/d ln V is −1.17 eV and dE/dP is 15.6 meV per GPa.", "The least direct gap changes by +23 meV when squeezed and by −26 meV when stretched, so its dE/d ln V is −1.22 eV and its dE/dP is 16.4 meV per GPa.", "The integral of the spin density's size, which is 0.34 μB per atom, changes by −0.64% when squeezed and by +0.88% when stretched, so d ln m/d ln V is 0.38. The net moment doesn't change.", "The remaining notes are on the crystal's structure and ground state.", "The crystal's relaxation moved far from the starting structure.", "The magnetic order is undecided, since the lowest states are too close to rank with confidence."]}, "run_times": {"this_property": ["r²SCAN+U relaxation in a fixed cell, 5 runs (34 atoms, 100 k-points, spin-polarised): from 1.8 min (4 steps) to 2.3 min (7 steps) on 16 vCPUs (Intel Xeon), summing to 10 min.", "r²SCAN+U single point with band energies, 3 runs (34 atoms, 100 k-points, bands at 19 k-points, spin-polarised): 26 to 47 s each on 16 vCPUs, summing to 1.9 min.", "Together these used 3.3 vCPU-hours."]}}